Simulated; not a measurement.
{"series": "The Cu vacancy on CuAl (space group C2/m)", "what_changes": "the face", "about": "These values are gathered from the members' own records, and the series may have further members that aren't given here. A pair of members is compared in the methods that have both. The methods disagree on it if two put it in opposite orders, each by more than any stated margin, and it's otherwise too close to tell if one is within that margin. Signs are counted likewise. A percentage is null where the mean size is within the margin. Agreement between methods doesn't show that they're right.", "quantities": [{"quantity": "its migration barrier in the easiest direction, in eV", "methods_and_checks": ["Plane-wave DFT, on the structures of each member's meta-GGA, which began from a learned potential's search. PBEsol and RPBE are single points. A migration barrier is the highest saddle of the lowest route found on which the defect advances without end, over the lowest form that has the same atoms, which needn't lie on that route. The faces are bare and relaxed, and are ideal cuts unless a note says otherwise. A plane's energy here is the mean of an ideal cut's two sides, so a single face of another plane can be lower. This method missed its lab check. The main method differed from 11 measured barriers of a metal's own adatom, on faces of Al, Cu, Ir, Rh and W, by 22% on average (9 too high), and gave no value for 1 more. Our limit for passing is 20%. Vacancies, formation energies and compounds' faces are unchecked."], "members": [{"member": "(001)", "note": "Its cell has 90 sites.", "r²SCAN": 0.73, "PBEsol": 0.74, "RPBE": 0.56}, {"member": "(100)", "note": "Its cell has 76 sites. In r²SCAN the Cu vacancy on (100) forms for under 0.15 eV, so in equilibrium this face wouldn't stay as it was cut.", "r²SCAN": 0.99, "PBEsol": 0.98, "RPBE": 0.86}, {"member": "(11-1)", "note": "Its cell has 108 sites. In r²SCAN the Cu vacancy on (11-1) rests at 0 K as Al vacancy, Cu vacancy and Al adatom, which is 0.21 eV lower, and its barrier counts from there. From the route's own lowest form its barrier is 1.55 eV in r²SCAN. Its face's top atoms have shifted, to a form that DFT puts under the ideal cut. From r²SCAN with 81 sites to r²SCAN with the 108 that are used, its effective formation energy goes from -0.27 to -0.49 eV, its barrier along [1-10] goes from 1.58 to 1.77 eV and its barrier across [1-10] goes from 1.72 to 1.95 eV. That may come from the cell, or from a form or route that one search missed. We chose this cut among ideal ones. In r²SCAN the Al adatom on (11-1) forms for under 0.15 eV, so in equilibrium this face wouldn't stay in this form. In r²SCAN the Cu vacancy on (11-1) forms for under 0.15 eV, so in equilibrium this face wouldn't stay in this form.", "r²SCAN": 1.77, "PBEsol": 1.72, "RPBE": 1.49}, {"member": "(11-1), in a rearranged cut", "note": "Its cell has 78 sites. In r²SCAN the Cu vacancy on (11-1) rests at 0 K as Al vacancy and Al on Cu's site, which is 0.56 eV lower, and its barrier counts from there. Its face's top atoms have shifted, to a form that DFT puts under the ideal cut. In r²SCAN the Al adatom on (11-1) forms for under 0.15 eV, so in equilibrium this face wouldn't stay in this form. In r²SCAN the Cu vacancy on (11-1) forms for under 0.15 eV, so in equilibrium this face wouldn't stay in this form.", "r²SCAN": 1.44, "PBEsol": 1.33, "RPBE": 1.2}, {"member": "(110)", "note": "Its cell has 168 sites. In r²SCAN the Cu vacancy on (110) rests at 0 K as Al vacancy and Al on Cu's site, which is 0.74 eV lower, and its barrier counts from there. On the potential it also had a lower form that was too wide, deep or tangled to be followed. Its lowest form, or one on its route, disturbs atoms half a cell apart, and so feels its own image. A larger cell could change its energies by more than in our tests. No wider cell was run, for its cost. In r²SCAN the Al adatom on (110) forms for under 0.15 eV, so in equilibrium this face wouldn't stay as it was cut. In r²SCAN the Cu vacancy on (110) forms for under 0.15 eV, so in equilibrium this face wouldn't stay as it was cut.", "r²SCAN": 1.35, "PBEsol": 1.21, "RPBE": 1.19}, {"member": "(20-1)", "note": "Its cell has 80 sites. In r²SCAN the Cu vacancy on (20-1) rests at 0 K as Al vacancy, Cu vacancy, Al on Cu's site and Cu adatom, which is 0.37 eV lower, and its barrier counts from there. On the potential it also had a lower form that was too wide, deep or tangled to be followed. We chose this cut among ideal ones. In r²SCAN the Al adatom on (20-1) forms for under 0.15 eV, so in equilibrium this face wouldn't stay as it was cut. In r²SCAN the Cu vacancy on (20-1) forms for under 0.15 eV, so in equilibrium this face wouldn't stay as it was cut.", "r²SCAN": 1.1, "PBEsol": 0.99, "RPBE": 0.99}, {"member": "(20-1), in a rearranged cut", "note": "Its cell has 75 sites. Its face's top atoms have shifted, to a form that DFT puts under the ideal cut. In r²SCAN the Cu vacancy on (20-1) forms for under 0.15 eV, so in equilibrium this face wouldn't stay in this form.", "r²SCAN": 0.86, "PBEsol": 0.81, "RPBE": 0.65}], "agreement": {"margin": 0.05, "all methods": {"on_each_member's_sign": {"agree": 7, "disagree": 0}, "on_each_pair's_order": {"agree": 19, "disagree": 0, "too_close_to_tell": 2}}, "PBEsol against r²SCAN": {"on_each_member's_sign": {"agree": 7, "disagree": 0}, "on_each_pair's_order": {"agree": 20, "disagree": 0, "too_close_to_tell": 1}, "mean_difference": -0.0657, "mean_absolute_difference_as_percent_of_the_mean_size": 5.8, "mean_absolute_difference_in_changes_between_members_as_percent_of_their_mean_size": 15.3}, "RPBE against r²SCAN": {"on_each_member's_sign": {"agree": 7, "disagree": 0}, "on_each_pair's_order": {"agree": 20, "disagree": 0, "too_close_to_tell": 1}, "mean_difference": -0.186, "mean_absolute_difference_as_percent_of_the_mean_size": 15.8, "mean_absolute_difference_in_changes_between_members_as_percent_of_their_mean_size": 16.8}}}]}